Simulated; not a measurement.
{"formula": "MnCo3Al2", "space_group": "P-3m1", "property": "magnetic moments under pressure", "method": {"name": "r²SCAN, from cells of slightly less and more volume with the shape and atoms relaxed, at 0 K", "program": "dft", "known_error": "In our tests of r²SCAN on three strongly magnetic metals, the net moment's fall with pressure was within 12% of the measured one in two of them, but three times too small in YFe₂, and in 29 crystals whose d ln m/d ln V was 1 or more, another meta-GGA found no magnetic order in half, and typically differed by a factor of two in the rest."}, "notes": ["The remaining notes are on the crystal's structure and ground state.", "r²SCAN puts the magnetic metals Cr, Fe and Co too low in energy beside many of their compounds, so one that has been made can seem unstable, most of all where that element is among its competing phases.", "r²SCAN can give a metal moments that are too large, or that the real one lacks, and can choose the wrong order."], "values": {"log_moment_slope_with_log_volume": 0.89, "hydrostatic_bulk_modulus_GPa": 189}, "structure": {"cell": {"a": 4.008, "c": 9.849}, "sites": [["Mn", "2d", "1/3", "2/3", 0.1644], ["Co", "2c", 0, 0, 0.2531], ["Co", "2d", "1/3", "2/3", 0.4178], ["Co", "2d", "1/3", "2/3", 0.9161], ["Al", "1a", 0, 0, 0], ["Al", "1b", 0, 0, 0.5], ["Al", "2d", "1/3", "2/3", 0.6702]], "relaxed_in": "r²SCAN", "starting_structure": "a guess, made by putting other elements into another crystal's structure, and relaxing or resizing it with learned potentials"}, "ground_state": {"method": "r²SCAN", "program": "dft", "energy_above_hull_meV_per_atom": 6, "magnetic_order": "antiferromagnetic"}, "notes_on_the_results": {"notes": ["With 2% less and more volume (steps of 0.02 in ln V), and the shape and atoms relaxed, in the same magnetic order, the pressure changes by +3.95 and −3.59 GPa, which is a bulk modulus of 189 GPa. Each 1% of volume changes a by 0.34% and c by 0.33%.", "The integral of the spin density's size, which is 1.00 μB per atom, changes by −1.68% when squeezed and by +1.90% when stretched, so d ln m/d ln V is 0.89."]}, "run_times": {"this_property": ["r²SCAN relaxation in a fixed cell, 5 runs (24 atoms, 288 k-points, spin-polarised): from 22 s (1 step) to 32 s (4 steps) on 16 vCPUs (AMD EPYC), summing to 2.2 min."]}}